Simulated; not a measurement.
{"series": "Core levels after a step on AlN(10-10), with one NH₂ on each top Al and one H on each top N: first a precursor of Al binds at N–H and loses Me as CH₄; and in this step NH₃ replaces the grafted group's Me with NH₂, releasing CH₄", "what_changes": "the rest of the precursor", "about": "These values are gathered from the members' own records, and the series may have further members that aren't given here. A pair of members is compared in the methods that have both. The methods disagree on it if two put it in opposite orders, each by more than any stated margin, and it's otherwise too close to tell if one is within that margin. Signs are counted likewise. A percentage is null where the mean size is within the margin. Agreement between methods doesn't show that they're right.", "quantities": [{"quantity": "Al 2p3/2 binding energy from the clean face's vacuum level, in eV", "methods_and_checks": ["Plane-wave PAW DFT in VASP 6.6.1, as the difference of total energies with and without a core hole, corrected on a surface for the hole's periodic images. Each functional takes the same structure, which r²SCAN+rVV10 in our DFT code relaxed, mostly from a learned potential's proposal. Each element's binding energies are tied to one measured line, so the functionals' agreement on their size shows little, and it's their changes between members that test them. The runs have a frozen core, and on our test molecules r²SCAN's 2p shifts of Al, Si, P and S were on average 6 to 7% larger than all-electron PySCF's, by up to 0.6 eV, and some metals' were off by as large a share or more. A small shift whose initial- and final-state parts nearly cancel can be off by a larger one. A member with unlike atoms of an element gives the sort that its note names. Unless the quantity names an element, that atom can be of another element from one member to the next, as the one that binds comes first. Outside metals each face has its own zero, its vacuum level, so a change of binding energy between faces includes that of their potentials, and spectra wouldn't show it as it stands. Members can differ in their site and coverage, and their own records have the known errors."], "members": [{"member": "AlMe₂(OiPr) monomer", "note": "2p3/2 of Al in C3H9AlNO, bonded to O and N, and to 2 N of the surface; its sort is unchecked against measurements", "r²SCAN": 77.71, "HSE06": 77.66, "PBEsol": 77.5}, {"member": "AlMe₂Cl monomer", "note": "2p3/2 of Al in AlClH2N, bonded to N and Cl, and to 2 N of the surface; its sort is unchecked against measurements", "r²SCAN": 78.14, "HSE06": 78.08, "PBEsol": 77.9}, {"member": "AlMe₃ monomer", "note": "2p3/2 of Al in CH5AlN, bonded to N and C, and to 2 N of the surface; its sort is unchecked against measurements", "r²SCAN": 77.34, "HSE06": 77.27, "PBEsol": 77.16}], "agreement": {"margin": 0.1, "all methods": {"on_each_member's_sign": {"agree": 3, "disagree": 0}, "on_each_pair's_order": {"agree": 3, "disagree": 0}}, "HSE06 against r²SCAN": {"on_each_member's_sign": {"agree": 3, "disagree": 0}, "on_each_pair's_order": {"agree": 3, "disagree": 0}, "mean_difference": -0.06, "mean_absolute_difference_as_percent_of_the_mean_size": 0.1, "mean_absolute_difference_in_changes_between_members_as_percent_of_their_mean_size": 2.5}, "PBEsol against r²SCAN": {"on_each_member's_sign": {"agree": 3, "disagree": 0}, "on_each_pair's_order": {"agree": 3, "disagree": 0}, "mean_difference": -0.21, "mean_absolute_difference_as_percent_of_the_mean_size": 0.3, "mean_absolute_difference_in_changes_between_members_as_percent_of_their_mean_size": 7.5}}}, {"quantity": "N 1s binding energy from the clean face's vacuum level, in eV", "methods_and_checks": ["Plane-wave PAW DFT in VASP 6.6.1, as the difference of total energies with and without a core hole, corrected on a surface for the hole's periodic images. Each functional takes the same structure, which r²SCAN+rVV10 in our DFT code relaxed, mostly from a learned potential's proposal. Each element's binding energies are tied to one measured line, so the functionals' agreement on their size shows little, and it's their changes between members that test them. The runs have a frozen core, and on our test molecules r²SCAN's 2p shifts of Al, Si, P and S were on average 6 to 7% larger than all-electron PySCF's, by up to 0.6 eV, and some metals' were off by as large a share or more. A small shift whose initial- and final-state parts nearly cancel can be off by a larger one. A member with unlike atoms of an element gives the sort that its note names. Unless the quantity names an element, that atom can be of another element from one member to the next, as the one that binds comes first. Outside metals each face has its own zero, its vacuum level, so a change of binding energy between faces includes that of their potentials, and spectra wouldn't show it as it stands. Members can differ in their site and coverage, and their own records have the known errors."], "members": [{"member": "AlMe₂(OiPr) monomer", "note": "1s of N in C3H9AlNO, bonded to 2 H and Al; its sort is unchecked against measurements", "r²SCAN": 401.83, "HSE06": 401.85, "PBEsol": 401.84}, {"member": "AlMe₂Cl monomer", "note": "1s of N in AlClH2N, bonded to 2 H and Al; its sort is unchecked against measurements", "r²SCAN": 401.85, "HSE06": 401.87, "PBEsol": 401.87}, {"member": "AlMe₃ monomer", "note": "1s of N in CH5AlN, bonded to 2 H and Al; its sort is unchecked against measurements", "r²SCAN": 401.72, "HSE06": 401.72, "PBEsol": 401.74}], "agreement": {"margin": 0.1, "all methods": {"on_each_member's_sign": {"agree": 3, "disagree": 0}, "on_each_pair's_order": {"agree": 1, "disagree": 0, "too_close_to_tell": 2}}, "HSE06 against r²SCAN": {"on_each_member's_sign": {"agree": 3, "disagree": 0}, "on_each_pair's_order": {"agree": 2, "disagree": 0, "too_close_to_tell": 1}, "mean_difference": 0.0133, "mean_absolute_difference_as_percent_of_the_mean_size": 0.0, "mean_absolute_difference_in_changes_between_members_as_percent_of_their_mean_size": null}, "PBEsol against r²SCAN": {"on_each_member's_sign": {"agree": 3, "disagree": 0}, "on_each_pair's_order": {"agree": 1, "disagree": 0, "too_close_to_tell": 2}, "mean_difference": 0.0167, "mean_absolute_difference_as_percent_of_the_mean_size": 0.0, "mean_absolute_difference_in_changes_between_members_as_percent_of_their_mean_size": null}}}, {"quantity": "C 1s binding energy from the clean face's vacuum level, in eV", "methods_and_checks": ["Plane-wave PAW DFT in VASP 6.6.1, as the difference of total energies with and without a core hole, corrected on a surface for the hole's periodic images. Each functional takes the same structure, which r²SCAN+rVV10 in our DFT code relaxed, mostly from a learned potential's proposal. Each element's binding energies are tied to one measured line, so the functionals' agreement on their size shows little, and it's their changes between members that test them. The runs have a frozen core, and on our test molecules r²SCAN's 2p shifts of Al, Si, P and S were on average 6 to 7% larger than all-electron PySCF's, by up to 0.6 eV, and some metals' were off by as large a share or more. A small shift whose initial- and final-state parts nearly cancel can be off by a larger one. A member with unlike atoms of an element gives the sort that its note names. Unless the quantity names an element, that atom can be of another element from one member to the next, as the one that binds comes first. Outside metals each face has its own zero, its vacuum level, so a change of binding energy between faces includes that of their potentials, and spectra wouldn't show it as it stands. Members can differ in their site and coverage, and their own records have the known errors."], "members": [{"member": "AlMe₂(OiPr) monomer", "note": "1s of C in C3H9AlNO, bonded to H, O and 2 C; its sort is unchecked against measurements", "r²SCAN": 290.95, "HSE06": 291.0, "PBEsol": 290.91}, {"member": "AlMe₃ monomer", "note": "1s of C in CH5AlN, bonded to 3 H and Al; its sort is unchecked against measurements", "r²SCAN": 287.85, "HSE06": 287.88, "PBEsol": 287.88}], "agreement": {"margin": 0.1, "all methods": {"on_each_member's_sign": {"agree": 2, "disagree": 0}, "on_each_pair's_order": {"agree": 1, "disagree": 0}}, "HSE06 against r²SCAN": {"on_each_member's_sign": {"agree": 2, "disagree": 0}, "on_each_pair's_order": {"agree": 1, "disagree": 0}, "mean_difference": 0.04, "mean_absolute_difference_as_percent_of_the_mean_size": 0.0, "mean_absolute_difference_in_changes_between_members_as_percent_of_their_mean_size": 0.6}, "PBEsol against r²SCAN": {"on_each_member's_sign": {"agree": 2, "disagree": 0}, "on_each_pair's_order": {"agree": 1, "disagree": 0}, "mean_difference": -0.005, "mean_absolute_difference_as_percent_of_the_mean_size": 0.0, "mean_absolute_difference_in_changes_between_members_as_percent_of_their_mean_size": 2.3}}}, {"quantity": "shift from the substrate's own line, of a surface atom that the species has changed, in eV", "methods_and_checks": ["Plane-wave PAW DFT in VASP 6.6.1, as the difference of total energies with and without a core hole, corrected on a surface for the hole's periodic images. Each functional takes the same structure, which r²SCAN+rVV10 in our DFT code relaxed, mostly from a learned potential's proposal. Each element's binding energies are tied to one measured line, so the functionals' agreement on their size shows little, and it's their changes between members that test them. The runs have a frozen core, and on our test molecules r²SCAN's 2p shifts of Al, Si, P and S were on average 6 to 7% larger than all-electron PySCF's, by up to 0.6 eV, and some metals' were off by as large a share or more. A small shift whose initial- and final-state parts nearly cancel can be off by a larger one. A member with unlike atoms of an element gives the sort that its note names. Unless the quantity names an element, that atom can be of another element from one member to the next, as the one that binds comes first. Outside metals each face has its own zero, its vacuum level, so a change of binding energy between faces includes that of their potentials, and spectra wouldn't show it as it stands. Members can differ in their site and coverage, and their own records have the known errors."], "members": [{"member": "AlMe₂(OiPr) monomer", "note": "1s of surface N bonded to 3 Al, and to Al of the species; its sort is unchecked against measurements", "r²SCAN": 0.12, "HSE06": 0.12, "PBEsol": 0.13}, {"member": "AlMe₂Cl monomer", "note": "1s of surface N bonded to 3 Al, and to Al of the species; its sort is unchecked against measurements", "r²SCAN": 0.23, "HSE06": 0.23, "PBEsol": 0.23}, {"member": "AlMe₃ monomer", "note": "1s of surface N bonded to 3 Al, and to Al of the species; its sort is unchecked against measurements", "r²SCAN": 0.08, "HSE06": 0.07, "PBEsol": 0.08}], "agreement": {"margin": 0.1, "all methods": {"on_each_member's_sign": {"agree": 2, "disagree": 0, "too_close_to_tell": 1}, "on_each_pair's_order": {"agree": 1, "disagree": 0, "too_close_to_tell": 2}}, "HSE06 against r²SCAN": {"on_each_member's_sign": {"agree": 2, "disagree": 0, "too_close_to_tell": 1}, "on_each_pair's_order": {"agree": 2, "disagree": 0, "too_close_to_tell": 1}, "mean_difference": -0.00333, "mean_absolute_difference_as_percent_of_the_mean_size": 2.3, "mean_absolute_difference_in_changes_between_members_as_percent_of_their_mean_size": 6.7}, "PBEsol against r²SCAN": {"on_each_member's_sign": {"agree": 2, "disagree": 0, "too_close_to_tell": 1}, "on_each_pair's_order": {"agree": 1, "disagree": 0, "too_close_to_tell": 2}, "mean_difference": 0.00333, "mean_absolute_difference_as_percent_of_the_mean_size": 2.3, "mean_absolute_difference_in_changes_between_members_as_percent_of_their_mean_size": 6.7}}}]}